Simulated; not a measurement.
{"material": "amorphous SiO₂/largely crystalline HfO₂ with an oxide layer of 75% Tc and 25% Te", "family": "dipole layers between amorphous silica and largely crystalline hafnia", "design": {"dopant": "Te", "codopant": "Tc", "share": 75}, "added_cations_1e14_per_cm2": {"Tc": 5.44, "Te": 1.81}, "method": "Learned potentials made this structure. NEP89 quenched the two films, and PET-MAD relaxed them, and then, with every mass set to 25 u, melted the middle of the stack at 5000 K, held it at 3200 K for 4.5 ps, cooled it to 1400 K in 9 ps and then to 100 K, and relaxed it. r²SCAN at 500 eV (PAW, Γ point, dipole correction) then relaxed it for up to 12 steps, towards 0.12 eV/Å. Atoms tagged 0 stayed where the potentials put them, and those tagged 2 moved as one body. The undoped stacks' and crystalline oxides' values were calculated beforehand in the DFT code, with the same PAW files. A threshold shift is the vacuum step of a blank, which is the same stack with a layer of HfO₂, less this stack's. In trials with Tc alone, no chain of bonds joined the silica to the hafnia in 8 of 11 cells. The shift of such a cell is that of two separate faces with the oxide between them, and not of a bonded gate stack.", "check_against_measurements": "This method missed its check: for six elements, differences between mean shifts were 0.32 V off, where 0.25 was allowed and predicting no change gives 0.44. That supports a large change's direction, and not its size. The other quantities are unchecked. No measured shift was compared for Tc. No measured shift was compared for Te.", "limits": "There is no silicon channel, gate metal or fixed charge, and the layer was put at the interface by hand. The potentials have no explicit long-range electrostatics. PET-MAD's energies favour large dipoles more than r²SCAN's do, so it probably exaggerates differences between layers. The slab's free faces can set its gap. The melt's height is fixed by an assumed volume for each oxide, which the added thickness mostly repeats.", "note": "This is one small glass. Its step scatters from glass to glass by 0.6 to 1.2 V, depending on the layer, so only the mean of many is a prediction. A state's shares are as the DFT code divides it among the atoms, and another division would give other shares.", "zero_of_the_shifts": "The blank only adds HfO₂ to HfO₂, which should shift nothing, yet its vacuum step lies 0.26 ± 0.05 V from that of the stack with no layer, for an unknown cause. So the zero of these shifts is unsure by about that much, and those from the blank were mostly more negative than the measured ones.", "left_out_of_the_mean_because": "the gap was under 0.2 eV", "r2SCAN": {"vacuum_step_hafnia_less_silica_eV": -2.956, "slab_gap_eV": 0.006, "highest_filled_state_shares": {"Si": 0.04, "O": 0.96, "Hf": 0.0, "Tc": 0.0, "Te": 0.0}, "lowest_empty_state_shares": {"Si": 0.0, "O": 0.45, "Hf": 0.02, "Tc": 0.53, "Te": 0.0}, "threshold_shift_V": 1.551, "largest_force_left_eV_per_angstrom": 0.116, "dopants": {"Tc": {"effective_coordination_number": 3.75, "oxygen_bond_angstrom": 1.721, "share_of_its_oxygens_on_Si": 0.04, "share_of_its_oxygens_on_Hf": 0.42}, "Te": {"effective_coordination_number": 2.64, "oxygen_bond_angstrom": 1.873, "share_of_its_oxygens_on_Si": 0.4, "share_of_its_oxygens_on_Hf": 0.0}}, "Si_O_Si_bridges": 46, "oxygens_on_one_Si": 4, "O_O_bonds": 0}, "structure_from_the_learned_potentials": {"cell_angstrom": [10.5, 10.5, 32.0], "elements": "Si O Si O O Si Si O Si O O O O Si O Si O O O O Si O Si O O Si Si Si O O O O Si O O Si O O O Si O O O Si O Si O O O O O O O Si Si O O O O O O O Si Si Si O Si O O Si O O O Hf O O O Hf Hf O Hf O O O O O O O O O O Hf O O O Hf O O O Hf O O O O O Hf O O O Hf O Hf O Hf Hf O Hf O O O O O Hf Hf O Hf Hf O O O Hf O Hf Hf O O Hf O O O Hf O Hf Hf O O O O O O Tc O O O Tc O O O Tc O Tc O O O O Tc O Tc O O Te O Te O O O O", "tags": "000011000110111111111010000111101010110101001101010011001110000000001100122111212212122122211111112122112221221221221211122211112212211221222111111111111111111111111111111111111", "positions_angstrom": [[4.75, 7.036, 8.762], [2.42, 5.132, 6.016], [0.911, 1.338, 6.281], [9.968, 1.146, 5.512], [6.937, 2.609, 11.995], [7.351, 5.649, 9.443], [4.015, 5.354, 6.394], [6.361, 6.863, 8.972], [9.177, 10.267, 5.945], [2.046, 8.028, 11.798], [3.001, 10.385, 11.353], [8.077, 5.046, 8.115], [1.994, 3.662, 12.67], [3.457, 3.883, 11.899], [6.426, 4.537, 10.238], [1.694, 9.47, 11.17], [2.12, 1.91, 9.942], [8.711, 7.194, 12.954], [5.768, 0.363, 12.401], [3.19, 4.223, 10.317], [1.902, 3.488, 9.643], [4.184, 5.686, 8.003], [2.788, 6.878, 10.932], [8.884, 2.545, 8.227], [4.571, 6.675, 5.606], [6.017, 2.934, 6.369], [1.333, 4.062, 6.61], [6.997, 1.069, 11.567], [1.577, 9.231, 9.56], [7.443, 4.982, 12.686], [10.052, 7.723, 9.721], [9.097, 10.41, 7.585], [0.477, 3.696, 12.045], [2.568, 8.235, 5.625], [4.943, 4.348, 12.443], [8.727, 3.839, 7.254], [0.44, 10.147, 11.946], [6.947, 1.021, 9.951], [7.56, 3.459, 6.164], [8.745, 5.784, 12.142], [10.188, 4.301, 6.616], [4.463, 0.906, 9.439], [1.618, 2.688, 5.775], [0.97, 7.788, 8.978], [1.901, 6.569, 9.574], [9.897, 0.83, 11.622], [4.386, 8.223, 7.702], [10.299, 2.242, 12.309], [6.209, 0.022, 7.621], [9.785, 0.904, 10.026], [0.701, 8.116, 7.443], [10.209, 9.089, 5.424], [0.558, 3.911, 10.431], [3.423, 1.232, 10.613], [6.171, 10.5, 5.991], [0.667, 1.459, 7.881], [8.515, 5.943, 10.544], [3.939, 2.249, 11.77], [4.192, 7.303, 10.252], [5.818, 1.536, 5.529], [7.659, 10.104, 5.415], [1.819, 3.884, 8.131], [4.148, 8.184, 6.079], [5.887, 1.155, 8.73], [1.2, 8.951, 6.139], [4.926, 4.071, 5.976], [9.696, 1.158, 8.471], [5.078, 9.391, 5.489], [10.075, 4.94, 12.562], [6.418, 4.112, 11.81], [1.77, 10.483, 6.151], [5.759, 2.565, 7.94], [4.529, 0.542, 22.743], [4.276, 2.472, 26.161], [0.276, 9.475, 24.573], [9.843, 3.652, 22.078], [3.255, 6.656, 18.099], [6.01, 7.94, 21.124], [6.942, 7.722, 25.058], [4.212, 5.329, 20.558], [4.278, 5.97, 26.16], [3.133, 0.722, 26.583], [1.892, 9.179, 20.862], [5.575, 7.72, 26.53], [6.153, 0.997, 19.058], [0.278, 5.974, 24.572], [5.526, 9.474, 24.574], [5.777, 7.582, 19.057], [0.323, 4.222, 26.527], [8.052, 2.472, 24.769], [8.054, 5.972, 24.767], [5.892, 0.692, 21.176], [7.269, 9.562, 21.011], [1.974, 7.664, 22.97], [1.859, 6.066, 20.974], [8.388, 6.107, 22.449], [7.203, 0.699, 22.946], [1.175, 1.894, 17.451], [8.382, 4.222, 26.58], [0.826, 2.386, 21.878], [5.523, 2.473, 24.574], [3.134, 7.723, 26.582], [3.205, 3.574, 18.144], [4.633, 4.345, 22.806], [0.273, 2.471, 24.57], [9.528, 2.471, 26.157], [3.132, 4.222, 26.585], [7.183, 2.485, 21.004], [5.574, 4.221, 26.53], [9.53, 9.471, 26.161], [4.697, 9.546, 20.78], [9.527, 5.971, 26.158], [0.326, 0.723, 26.529], [5.892, 4.2, 21.145], [1.691, 4.222, 25.056], [2.804, 9.473, 24.77], [3.262, 5.859, 22.437], [5.526, 5.971, 24.573], [8.529, 6.132, 18.224], [7.158, 7.802, 22.875], [9.734, 1.0, 22.339], [8.384, 0.724, 26.585], [4.278, 9.472, 26.159], [6.941, 0.722, 25.059], [9.643, 6.167, 21.005], [0.499, 7.58, 21.458], [8.685, 9.618, 22.496], [3.371, 0.938, 18.81], [2.801, 2.473, 24.772], [2.805, 5.971, 24.77], [8.354, 2.481, 22.586], [5.574, 0.724, 26.532], [1.69, 0.721, 25.055], [3.85, 2.446, 22.916], [2.113, 3.862, 22.844], [8.053, 9.472, 24.776], [1.693, 7.722, 25.056], [2.087, 1.029, 22.823], [8.384, 7.719, 26.584], [0.325, 7.723, 26.528], [6.94, 4.222, 25.056], [1.632, 9.63, 18.251], [3.252, 9.41, 22.257], [2.617, 5.147, 19.351], [9.588, 10.292, 18.497], [10.373, 7.095, 16.51], [6.85, 6.033, 21.066], [4.374, 7.572, 22.286], [9.94, 9.316, 20.926], [0.926, 1.148, 20.032], [0.463, 9.961, 19.396], [5.546, 6.838, 16.392], [3.098, 5.847, 12.188], [9.596, 7.81, 22.923], [6.796, 2.469, 18.318], [7.308, 4.281, 22.922], [6.957, 8.624, 11.192], [3.173, 7.788, 14.639], [4.784, 0.913, 13.934], [0.22, 7.794, 19.188], [2.245, 2.165, 18.702], [4.342, 9.146, 17.252], [4.654, 2.438, 21.069], [8.396, 0.463, 12.146], [4.853, 2.516, 14.434], [4.719, 7.584, 17.66], [6.361, 2.454, 16.709], [10.15, 6.531, 18.065], [8.477, 2.51, 18.38], [5.621, 7.197, 13.219], [7.177, 8.417, 12.948], [3.191, 0.41, 13.989], [4.082, 6.381, 14.01], [5.601, 0.025, 15.113], [1.834, 3.322, 20.21], [6.103, 3.939, 19.031], [0.722, 5.158, 18.337]]}, "structure_after_r2SCAN": {"cell_angstrom": [10.5, 10.5, 32.0], "elements": "Si O Si O O Si Si O Si O O O O Si O Si O O O O Si O Si O O Si Si Si O O O O Si O O Si O O O Si O O O Si O Si O O O O O O O Si Si O O O O O O O Si Si Si O Si O O Si O O O Hf O O O Hf Hf O Hf O O O O O O O O O O Hf O O O Hf O O O Hf O O O O O Hf O O O Hf O Hf O Hf Hf O Hf O O O O O Hf Hf O Hf Hf O O O Hf O Hf Hf O O Hf O O O Hf O Hf Hf O O O O O O Tc O O O Tc O O O Tc O Tc O O O O Tc O Tc O O Te O Te O O O O", "tags": "000011000110111111111010000111101010110101001101010011001110000000001100122111212212122122211111112122112221221221221211122211112212211221222111111111111111111111111111111111111", "positions_angstrom": [[4.75, 7.036, 8.762], [2.42, 5.132, 6.016], [0.911, 1.338, 6.281], [9.968, 1.146, 5.512], [6.925, 2.607, 11.991], [7.358, 5.656, 9.436], [4.015, 5.354, 6.394], [6.361, 6.863, 8.972], [9.177, 10.267, 5.945], [2.044, 8.04, 11.814], [2.995, 10.39, 11.369], [8.077, 5.046, 8.115], [2.021, 3.684, 12.672], [3.483, 3.86, 11.896], [6.433, 4.556, 10.252], [1.686, 9.48, 11.19], [2.134, 1.926, 9.951], [8.726, 7.185, 12.954], [5.806, 0.332, 12.412], [3.198, 4.244, 10.33], [1.917, 3.501, 9.644], [4.184, 5.686, 8.003], [2.791, 6.893, 10.95], [8.884, 2.545, 8.227], [4.571, 6.675, 5.606], [6.017, 2.934, 6.369], [1.333, 4.062, 6.61], [7.014, 1.073, 11.556], [1.533, 9.23, 9.583], [7.459, 4.975, 12.699], [10.03, 7.689, 9.699], [9.097, 10.41, 7.585], [0.501, 3.702, 12.05], [2.568, 8.235, 5.625], [4.954, 4.338, 12.46], [8.727, 3.839, 7.254], [0.435, 10.153, 11.965], [6.954, 1.029, 9.946], [7.56, 3.459, 6.164], [8.761, 5.774, 12.148], [10.188, 4.301, 6.616], [4.47, 0.89, 9.448], [1.618, 2.688, 5.775], [0.97, 7.788, 8.978], [1.874, 6.572, 9.607], [9.908, 0.845, 11.622], [4.386, 8.223, 7.702], [10.33, 2.249, 12.316], [6.209, 0.022, 7.621], [9.796, 0.915, 10.03], [0.701, 8.116, 7.443], [10.209, 9.089, 5.424], [0.579, 3.928, 10.442], [3.429, 1.227, 10.613], [6.171, 10.5, 5.991], [0.667, 1.459, 7.881], [8.532, 5.934, 10.547], [3.962, 2.245, 11.764], [4.178, 7.315, 10.244], [5.818, 1.536, 5.529], [7.659, 10.104, 5.415], [1.819, 3.884, 8.131], [4.148, 8.184, 6.079], [5.887, 1.155, 8.73], [1.2, 8.951, 6.139], [4.926, 4.071, 5.976], [9.696, 1.158, 8.471], [5.078, 9.391, 5.489], [10.093, 4.938, 12.577], [6.427, 4.116, 11.814], [1.77, 10.483, 6.151], [5.759, 2.565, 7.94], [4.471, 0.853, 22.838], [4.23, 2.782, 26.252], [0.23, 9.785, 24.663], [9.819, 3.932, 22.132], [3.323, 6.941, 18.13], [5.966, 8.237, 21.204], [6.896, 8.032, 25.149], [4.17, 5.605, 20.627], [4.232, 6.28, 26.25], [3.087, 1.032, 26.673], [1.859, 9.459, 20.978], [5.529, 8.03, 26.621], [6.175, 1.294, 19.164], [0.232, 6.284, 24.663], [5.48, 9.784, 24.665], [5.788, 7.946, 19.113], [0.277, 4.532, 26.618], [8.006, 2.782, 24.86], [8.008, 6.282, 24.858], [5.848, 0.992, 21.271], [7.219, 9.862, 21.107], [1.924, 7.94, 23.062], [1.828, 6.405, 20.992], [8.341, 6.42, 22.539], [7.165, 1.012, 23.044], [1.09, 2.221, 17.456], [8.336, 4.532, 26.671], [0.794, 2.677, 21.873], [5.477, 2.783, 24.664], [3.088, 8.033, 26.672], [3.133, 3.908, 18.137], [4.593, 4.655, 22.89], [0.227, 2.781, 24.66], [9.482, 2.781, 26.248], [3.086, 4.532, 26.676], [7.143, 2.79, 21.115], [5.528, 4.531, 26.62], [9.484, 9.781, 26.251], [4.658, 9.85, 20.88], [9.481, 6.281, 26.248], [0.28, 1.033, 26.62], [5.86, 4.502, 21.224], [1.645, 4.532, 25.147], [2.758, 9.783, 24.861], [3.185, 6.142, 22.481], [5.48, 6.281, 24.664], [8.515, 6.347, 18.306], [7.103, 8.108, 22.967], [9.697, 1.301, 22.414], [8.338, 1.034, 26.675], [4.232, 9.782, 26.25], [6.895, 1.032, 25.15], [9.606, 6.464, 21.113], [0.45, 7.897, 21.536], [8.65, 9.927, 22.57], [3.334, 1.292, 18.819], [2.755, 2.783, 24.862], [2.759, 6.281, 24.861], [8.333, 2.786, 22.677], [5.528, 1.034, 26.622], [1.644, 1.031, 25.146], [3.796, 2.76, 22.992], [2.066, 4.189, 22.918], [8.007, 9.782, 24.867], [1.647, 8.032, 25.147], [2.028, 1.374, 22.905], [8.338, 8.029, 26.675], [0.279, 8.033, 26.619], [6.894, 4.532, 25.147], [1.693, 9.911, 18.376], [3.219, 9.687, 22.338], [2.61, 5.445, 19.387], [9.563, 10.597, 18.534], [10.233, 7.434, 16.543], [6.81, 6.336, 21.155], [4.327, 7.851, 22.35], [9.899, 9.63, 21.016], [0.917, 1.445, 20.065], [0.433, 10.244, 19.429], [5.625, 7.214, 16.44], [3.133, 5.883, 12.217], [9.551, 8.122, 23.02], [6.873, 2.755, 18.452], [7.281, 4.586, 23.023], [7.068, 8.645, 11.162], [3.287, 7.83, 14.633], [4.928, 0.836, 14.007], [0.128, 8.094, 19.235], [2.167, 2.489, 18.7], [4.322, 9.457, 17.287], [4.626, 2.743, 21.165], [8.41, 0.493, 12.158], [5.044, 2.444, 14.477], [4.753, 7.91, 17.695], [6.554, 2.719, 16.818], [10.1, 6.835, 18.089], [8.543, 2.828, 18.628], [5.634, 7.227, 13.089], [7.22, 8.422, 12.913], [3.328, 0.367, 14.101], [4.15, 6.417, 13.973], [5.797, -0.072, 15.137], [1.814, 3.654, 20.248], [6.097, 4.209, 19.117], [0.738, 5.52, 18.321]]}, "run_times": ["melt and quench of 2 cells with the learned potential PET-MAD, 64 runs (177 atoms): 2,347 to 5,969 s each on 4 vCPUs (AMD EPYC, Intel Xeon).", "r²SCAN relaxation, 125 runs (177 atoms): 145 to 1,381 s each on 16 vCPUs (AMD EPYC, Intel Xeon).", "HSE06 single point, 3 runs (177 atoms): 746 to 1,164 s each on 16 vCPUs (AMD EPYC)."]}